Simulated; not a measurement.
{"material": "amorphous Ge₃₇Si₂₄S₃₉", "family": "selector and phase-change alloys", "design": {"base": "Ge", "second": "Si", "second_percent": 24, "third": "S", "third_percent": 39, "fourth": null, "fourth_percent": 0}, "nominal_atomic_percent": {"Ge": 37.0, "S": 39.0, "Si": 24.0}, "method": "A learned potential (a NEP) cooled 6 melts of about 100 atoms (starting temperature 1200 K) at 0.7 K/ps, under 0.3 GPa, and another, PET-MAD, annealed them. r²SCAN+rVV10 then relaxed each glass's atoms and volume at 0 K. The melts were cooled under a load, which was chosen to bring six trial glasses near their measured densities. So fast a quench leaves more disorder than a real glass has, and the composition may really crystallise or unmix. VASP then calculated the cells in r²SCAN+rVV10 at one k-point, without spin. A cell counts as relaxed if no force is over 0.15 eV/Å. A learned potential proposes how the ions follow a strain or a field, and directions in which it slides are pinned. That can leave one cell's modulus a fifth too high. The moduli are Voigt's averages, an upper bound. Neighbours are counted within 0.4 Å of the sum of their covalent radii but not across four-membered rings, and their means are over the atoms. The mean bond length averages each kind of bond's median. The formation energy is from the elements' crystals and molecules, whose runs had their own cutoff and k-meshes, with no correction. The electrons' responses are plain r²SCAN's. The spectrum is of independent electrons on a finer mesh, with the empty bands raised by HSE06's shift. Tauc's line is fitted where α is 100,000 to 400,000 per cm. The index is at 1550 nm, from that spectrum alone. The index leaves out the defects' absorption, below the Tauc gap or under 0.25 eV in r²SCAN. A nearly gapless cell's index can be a fifth from the others'.", "check_against_measurements": {"summary": "Against measurements on chalcogenide films and glasses, this method's mean error, and its root-mean-square error in a change, were: density 3% low and 4% (32 cases, and 1 with no value); Young's modulus 14% low and 20% (32 cases); index 7% high and 11% (18 cases); dielectric constant κ 4% high and 24% (8 cases, and 2 with no value); Tauc gap 22% low and 29% (27 cases). Over amorphous materials of all sorts, they were 1% high and 2% for 50 bond lengths, and 1% high and 13% for 53 coordination numbers. Between like materials the Tauc gap did no better than predicting no change. There were too few cases to judge dielectric constant κ. No formation energy or thermal conductivity was compared.", "properties": {"density": {"bar": "met", "least_change_taken_as_resolved": "10%"}, "Young's modulus": {"bar": "missed, with an error in a change of 20%, against a bar of 13% and 44% for predicting no change", "least_change_taken_as_resolved": "22%"}, "refractive index": {"bar": "missed, with an error in a change of 11%, against a bar of 3.5% and 22% for predicting no change", "least_change_taken_as_resolved": "13%"}, "mean bond length": {"bar": "missed, with an error in a change of 2.7% among films, against a bar of 2% and 22% for predicting no change", "least_change_taken_as_resolved": "4%"}, "mean coordination number": {"bar": "missed, with an error in a change of 13% (15% among films), against a bar of 10% and 69% for predicting no change", "least_change_taken_as_resolved": "17%"}}, "failed": {"Tauc gap, between like materials": "an error in a change of 29%, against a bar of 9% and 24% for predicting no change"}}, "remarks": ["Tauc's line is fitted to the cells' mean r²SCAN spectrum of independent electrons, raised by that much, where α is 100,000 to 400,000 cm⁻¹."], "caution": "Some of these results are doubtful; see the notes after them.", "density_g_per_cm3": {"mean": 3.215, "standard_error": 0.041, "cells": 6}, "youngs_modulus_gpa": {"mean": 43.231, "standard_error": 2.301, "cells": 6}, "refractive_index": {"mean": 3.223, "standard_error": 0.073, "cells": 4}, "static_dielectric_constant": {"mean": 12.806, "standard_error": 0.979, "cells": 4}, "tauc_gap_ev": {"mean": 1.036, "standard_error": 0.063, "cells": 4}, "mean_coordination": {"mean": 3.167, "standard_error": 0.008, "cells": 6}, "mean_bond_length_angstrom": {"mean": 2.322, "standard_error": 0.004, "cells": 6}, "formation_energy_ev_per_atom": {"mean": -0.197, "standard_error": 0.005, "cells": 6}, "reuss_lower_bound_on_youngs_modulus_gpa": 40.199, "neighbours": {"Ge": {"Ge": {"number": 2.45, "median_distance_angstrom": 2.5}, "S": {"number": 0.595, "median_distance_angstrom": 2.324}, "Si": {"number": 0.712, "median_distance_angstrom": 2.415}}, "S": {"Ge": {"number": 0.564, "median_distance_angstrom": 2.324}, "Si": {"number": 1.53, "median_distance_angstrom": 2.142}}, "Si": {"Ge": {"number": 1.097, "median_distance_angstrom": 2.415}, "S": {"number": 2.486, "median_distance_angstrom": 2.142}, "Si": {"number": 0.417, "median_distance_angstrom": 2.362}}}, "spectrum": {"note": "Near and below the gap it includes the defect states that so fast a quench leaves.", "photon_energy_ev": [0.5, 1.0, 1.5, 2.0, 2.5, 3.0, 3.5, 4.0], "epsilon_2": [0.524, 2.196, 3.068, 3.941, 5.835, 7.156, 8.348, 9.301]}, "notes_on_the_results": {"known_limit": "A later test found that the cells of amorphous Ge₃₇Si₂₄S₃₉ have partly unmixed. On average, Ge is 58% of the atoms in a cell's richer half and 14% in the other, where a random mix would give about 45% and 29%. The means over the cells may therefore depend on their size, and needn't be a uniform film's.", "remarks": ["Cell 3's response to a field is kept, but is doubtful. Its gap in r²SCAN is under 0.25 eV on the spectrum's finer mesh, and defect levels often inflate such a cell's ε∞, which here is 10.7.", "Where a cell's gap on that mesh is over 0.25 eV, ε∞ is 9.3, 9.3, 8.1.", "HSE06's highest filled and lowest empty levels at Γ, which may be a defect's, lie 0.90, 1.09, 0.60, 0.83 eV apart in the cells. It puts the six levels on each side of the gap 0.37 eV further apart, on average, than r²SCAN does.", "The cells' own indices are 3.269, 3.156, 3.398, 3.059, and those cells' mean density is 3.243 g/cm³."]}, "run_times": ["melt and quench on a learned NEP in LAMMPS, and an anneal on PET-MAD-S 1.6, 6 runs (100 atoms): 1,198 to 1,585 s each on 4 vCPUs (AMD EPYC).", "r²SCAN+rVV10 relaxation in VASP, 6 runs (100 atoms): 375 to 1,338 s each on 16 vCPUs (AMD EPYC, Intel Xeon).", "r²SCAN response to a field in VASP, 4 runs (100 atoms): 1,176 to 2,385 s each on 16 vCPUs (AMD EPYC, Intel Xeon).", "r²SCAN+rVV10 force constants in VASP, 4 runs (100 atoms): 428 to 744 s each on 16 vCPUs (AMD EPYC, Intel Xeon).", "r²SCAN+rVV10 elastic constants in VASP, 6 runs (100 atoms): 760 to 1,409 s each on 16 vCPUs (AMD EPYC).", "HSE06 levels in VASP, 4 runs (100 atoms): 112 to 219 s each on 16 vCPUs (AMD EPYC).", "r²SCAN optical spectrum in VASP, 4 runs (100 atoms): 391 to 756 s each on 16 vCPUs (AMD EPYC)."]}